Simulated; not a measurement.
{"formula": "V4MnIr5", "space_group": "P4/mmm", "property": "electric field gradients and quadrupole couplings", "method": {"name": "r²SCAN", "program": "our DFT code", "known_error": "In our tests on 74 crystals, none a known magnet or with a U, 83 quadrupole couplings lay typically 10% from the measured ones, but small ones can be far off, and in four salts with nearly degenerate d orbitals Fe's Mössbauer splittings were mostly 1.6 to 3 times too large."}, "notes": ["The gradients are for atoms at rest. Vzz is the tensor's principal value of largest size. A coupling is the size of eQVzz/h, for the isotope's tabulated quadrupole moment Q (Stone, IAEA, INDC(NDS)-0833, 2021). A site's number counts its element's sites in the structure's order. The gradients are calculated with harder PAW data than usual, which can change the gradients at elements other than Ir by about a tenth.", "Spin–orbit coupling is left out, which can move the gradients at and beside Ir. In our tests it moved some heavy elements' by next to nothing, and Bi's in Bi₂Se₃ by over half.", "The gradients are those of the magnetic state, whose order, uneven filling of the orbitals or slight distortion can give a site a gradient or an asymmetry that the structure's symmetry forbids. Where it makes a site's atoms differ, the largest is given. An NQR line leaves out the hyperfine field of that order, which would split it.", "The remaining notes are on the crystal's structure and ground state.", "r²SCAN can give a metal moments that are too large, or that the real one lacks, and can choose the wrong order."], "caution": "Some of these results are doubtful; see the notes after them.", "structure": {"cell": {"a": 2.754, "c": 18.062}, "sites": [["V", "2g", 0, 0, 0.1995], ["V", "2g", 0, 0, 0.3999], ["Mn", "1a", 0, 0, 0], ["Ir", "1d", 0.5, 0.5, 0.5], ["Ir", "2h", 0.5, 0.5, 0.1034], ["Ir", "2h", 0.5, 0.5, 0.3001]], "relaxed_in": "r²SCAN", "starting_structure": "a calculated one from the Alexandria database"}, "values": {"sites": {"V1": {"Vzz_1e21_V_per_m2": 0.89, "asymmetry": 0.0, "isotope": "51V", "quadrupole_coupling_size_MHz": 1.12, "highest_NQR_line_MHz": 0.239}, "V2": {"Vzz_1e21_V_per_m2": 1.37, "asymmetry": 0.0, "isotope": "51V", "quadrupole_coupling_size_MHz": 1.72, "highest_NQR_line_MHz": 0.37}, "Mn": {"Vzz_1e21_V_per_m2": -0.69, "asymmetry": 0.0, "isotope": "55Mn", "quadrupole_coupling_size_MHz": 5.54, "highest_NQR_line_MHz": 1.66}}}, "ground_state": {"method": "r²SCAN", "program": "our DFT code", "energy_above_hull_meV_per_atom": 40, "magnetic_order": "antiferromagnetic"}, "notes_on_the_results": {"notes": ["By Löwdin's projections, Ir1's d orbitals hold 7.94 electrons, and dxy + dx²−y² − (dxz + dyz)/2 − dz² is −0.03, with z along the axis of Vzz; Ir2's d orbitals hold 8.01 electrons, and dxy + dx²−y² − (dxz + dyz)/2 − dz² is −0.07, with z along the axis of Vzz; Ir3's d orbitals hold 7.95 electrons, and dxy + dx²−y² − (dxz + dyz)/2 − dz² is −0.05, with z along the axis of Vzz. These counts move charge from anions to cations, so they compare only between sites with like neighbours, and to about 0.03 electron. A positive imbalance makes Vzz more positive, but uneven p orbitals, which aren't counted, often outweigh it.", "The gradient at Ir1, Ir2 and Ir3 is less sure than the known error says. In our repeats of gradients over 0.3 × 10²¹ V/m² that passed our other checks, our DFT code's and VASP's sizes differed by over a quarter at 17 of 48 sites of Ni and 12 of 44 of Ir, against 4% of all others.", "At V1, V2 and Mn, a coarser mesh of k-points may change the gradient by up to a quarter, or by 0.04 × 10²¹ V/m² where it is small."]}, "run_times": {"this_property": ["Our DFT code, r²SCAN single point with electric field gradients, 2 runs (20 atoms, spin-polarised, 800 eV cutoff): 2.4 min (324 k-points) and 3.4 min (676 k-points) on 16 vCPUs (AMD EPYC).", "Our DFT code, r²SCAN single point (20 atoms, 400 k-points, spin-polarised): 27 s on 16 vCPUs (AMD EPYC).", "Together these used 99 vCPU-minutes."]}}